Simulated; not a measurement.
{"formula": "Ba2PdPt4Sb3", "space_group": "P-4m2", "property": "relaxed structure and formation energy", "method": {"name": "r²SCAN", "program": "our DFT code", "known_error": "On compounds other than oxides and halides in our tests, it missed measured formation enthalpies by 0.06 eV per atom and volumes by 1.6% on average. Its competing phases and elements may have used any of our builds. Put on one zero, their energies agreed within 0.13 meV per atom in nine of ten, but about one magnetic run in fifty ended in another state."}, "notes": ["A learned potential took the relaxation's first steps, and DFT finished it. No distortion of lower symmetry was looked for, except any that an order of spins or orbitals brings, so the crystal may be unstable against one.", "The values with spin–orbit coupling rest on a further run, with no atom moved. All the others leave it out. In our tests on six compounds, our DFT code and VASP differed by 0.01 eV per atom on average in the coupling's effect on the formation energy.", "The hull is built from a list of measured and predicted phases of these elements, in the same method. Most of those were relaxed by a learned potential and then loosely by DFT, which in a few left the potential's cell as it was.", "In our tests the cohesive energies of 22 transition metals missed by 0.4 eV per atom on average, and a compound carries its elements' errors in proportion.", "The states at the Fermi level are averaged over about 0.1 eV.", "A label such as Pt1 counts that element's sites, in the structure's order.", "The formation energy is relative to bcc Ba, fcc Pd (ferromagnetic in r²SCAN, unlike the real metal; the moments lower that metal by about 10 meV per Pd atom), fcc Pt and rhombohedral Sb.", "Our list of phases has no other structure of this formula, so none was compared."], "values": {"formation_energy_eV_per_atom": -0.799, "energy_above_hull_meV_per_atom": 32, "cohesive_energy_eV_per_atom": 4.65, "band_gap_eV": 0.0, "states_at_fermi_level_per_eV_per_atom": 0.52, "unenhanced_sommerfeld_coefficient_mJ_per_K2_per_mol_of_atoms": 1.22, "density_g_per_cm3": 10.81, "volume_Å3_per_atom": 23.45, "magnetic_order": "none", "formation_energy_with_spin_orbit_eV_per_atom": -0.768, "band_gap_with_spin_orbit_eV": 0.0, "states_at_fermi_level_with_spin_orbit_per_eV_per_atom": 0.54, "dimensions_of_bonding": 3, "is_polar": false, "nearest_neighbours_Å": {"Pt–Sb": 2.64, "Pd–Pt": 2.7, "Ba–Pd": 3.48}, "neighbours": {"Ba": "2 Pd at 3.48 Å, 6 Sb (2 at 3.48 and 4 at 3.61 Å) and 8 Pt (4 at 3.56 and 4 at 3.59 Å) [1 more Sb at 4.03 Å]", "Pd": "4 Pt at 2.70 Å, 4 Sb at 3.34 Å and 4 Ba at 3.48 Å", "Pt1 and Pt2": "4 Sb at 2.70 Å, 4 Pt at 3.34 Å and 4 Ba at 3.59 Å", "Pt3": "3 Sb (1 at 2.64 and 2 at 2.70 Å), 2 Pd at 2.70 Å and 4 Ba at 3.56 Å", "Sb1": "4 Pt at 2.70 Å, 4 Pd at 3.34 Å and 4 Ba at 3.48 Å", "Sb2": "5 Pt (1 at 2.64 and 4 at 2.70 Å) and 4 Ba at 3.61 Å [1 more Ba at 4.03 Å]"}, "lowest_mixture_of_other_formulas": [{"formula": "Ba2PdPt3Sb4", "space_group": "P-4m2", "share_of_atoms": 0.745, "formation_energy_eV_per_atom": -0.901, "structure_is_from": "Alexandria"}, {"formula": "BaPt5", "space_group": "P6/mmm", "share_of_atoms": 0.129, "formation_energy_eV_per_atom": -0.566, "structure_is_from": "the Materials Project"}, {"formula": "Ba3Pd2Pt7", "space_group": "R-3m", "share_of_atoms": 0.118, "formation_energy_eV_per_atom": -0.713, "structure_is_from": "Alexandria"}, {"formula": "Pd8Sb3", "space_group": "R-3c", "share_of_atoms": 0.008, "formation_energy_eV_per_atom": -0.45, "structure_is_from": "the Materials Project"}], "energy_above_that_mixture_meV_per_atom": 32}, "structure": {"cell": {"a": 4.717, "c": 10.539}, "sites": [["Ba", "2g", 0, 0.5, 0.2429], ["Pd", "1a", 0, 0, 0], ["Pt", "1c", 0.5, 0.5, 0.5], ["Pt", "1d", 0, 0, 0.5], ["Pt", "2g", 0, 0.5, 0.8757], ["Sb", "1b", 0.5, 0.5, 0], ["Sb", "2g", 0, 0.5, 0.625]], "relaxed_in": "r²SCAN", "before_relaxation": {"source": "a calculated one from the Alexandria database", "space_group": "P-4m2", "cell": {"a": 4.725, "c": 10.714}, "sites": [["Ba", "2g", 0, 0.5, 0.2421], ["Pd", "1a", 0, 0, 0], ["Pt", "1c", 0.5, 0.5, 0.5], ["Pt", "1d", 0, 0, 0.5], ["Pt", "2g", 0, 0.5, 0.873], ["Sb", "1b", 0.5, 0.5, 0], ["Sb", "2g", 0, 0.5, 0.6255]]}}, "notes_on_the_results": {"notes": ["No lower state came from starting with parallel or opposed spins."]}, "run_times": {"relaxation_and_ground_state": ["The learned potential PET-MAD, first guess at the structure, which DFT may not use (10 atoms): 12 s on 4 vCPUs (AMD EPYC).", "Our DFT code, r²SCAN single point, 8 runs: from 10 s (10 atoms, 128 k-points, light settings) to 50 s (20 atoms, 64 k-points, spin-polarised, light settings) on 4 vCPUs (AMD EPYC), summing to 3.2 min.", "Our DFT code, r²SCAN single point (20 atoms, 64 k-points, spin-polarised, light settings): 19 s on 16 vCPUs (AMD EPYC).", "Our DFT code, r²SCAN relaxation (10 atoms, 192 k-points, 6 steps): 15 s on 16 vCPUs (AMD EPYC).", "Our DFT code, r²SCAN single point with band energies (10 atoms, 196 k-points, bands at 121 k-points): 19 s on 16 vCPUs (AMD EPYC).", "Our DFT code, r²SCAN single point with density of states (10 atoms, 72 k-points, 576-point k-mesh for the density of states): 25 s on 4 vCPUs (AMD EPYC).", "Our DFT code, r²SCAN+SOC single point with density of states (10 atoms, 72 k-points, 576-point k-mesh for the density of states): 41 s on 16 vCPUs (AMD EPYC).", "Together these used 40 vCPU-minutes."]}}